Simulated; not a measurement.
{"formula": "CaLa2Te4", "space_group": "I-42d", "property": "relaxed structure and formation energy", "method": {"name": "r²SCAN+rVV10", "program": "dft", "known_error": "On compounds with a large volume per atom in our tests, it missed measured formation enthalpies by 0.06 eV per atom and volumes by 1.7% on average. Its competing phases and elements may have used any of our builds. Put on one zero, their energies agreed within 0.13 meV per atom in nine of ten, but about one magnetic run in fifty ended in another state."}, "notes": ["A learned potential took the relaxation's first steps, and DFT finished it. No distortion of lower symmetry was looked for, except any that an order of spins or orbitals brings, so the crystal may be unstable against one.", "The values with spin–orbit coupling rest on a further run, with no atom moved. All the others leave it out.", "The hull is built from a list of measured and predicted phases of these elements, in the same method. Most of those were relaxed by a learned potential and then loosely by DFT, which in a few left the potential's cell as it was.", "The formation energy is relative to fcc Ca, double hcp La and trigonal Te.", "The relaxed crystal is itself among the listed phases, one from the Materials Project.", "The gap in r²SCAN+rVV10 is typically 20 to 30% too narrow, by our tests.", "With spin–orbit coupling a gap in r²SCAN+rVV10 is usually too narrow, so it needn't be nearer the real one than the gap without."], "structure": {"cell": {"a": 9.598, "c": 9.735}, "sites": [["Ca", "4a", 0, 0, 0], ["La", "8d", 0.3739, 0.25, 0.125], ["Te", "16e", 0.0738, 0.1798, 0.3021]], "relaxed_in": "r²SCAN+rVV10", "before_relaxation": {"source": "a calculated one from the Materials Project", "space_group": "I-42d", "cell": {"a": 9.663, "c": 9.797}, "sites": [["Ca", "4a", 0, 0, 0], ["La", "8d", 0.3735, 0.25, 0.125], ["Te", "16e", 0.073, 0.1801, 0.3037]]}}, "values": {"formation_energy_eV_per_atom": -1.878, "energy_above_hull_meV_per_atom": 19, "cohesive_energy_eV_per_atom": 4.83, "band_gap_eV": 1.54, "gap_is_direct": false, "least_direct_gap_eV": 1.55, "density_g_per_cm3": 6.13, "volume_Å3_per_atom": 32.03, "magnetic_order": "none", "formation_energy_with_spin_orbit_eV_per_atom": -1.871, "band_gap_with_spin_orbit_eV": 1.28, "least_direct_gap_with_spin_orbit_eV": 1.28, "dimensions_of_bonding": 3, "is_polar": false, "nearest_neighbours_Å": {"Ca–Te": 3.19, "La–Te": 3.23}, "neighbours": {"Ca": "8 Te (4 at 3.19 and 4 at 3.48 Å)", "La": "8 Te at 3.23 to 3.46 Å", "Te": "2 Ca at 3.19 and 3.48 Å and 4 La at 3.23 to 3.46 Å"}, "lowest_mixture_of_other_formulas": [{"formula": "La2Te3", "space_group": "Pnma", "share_of_atoms": 0.714, "formation_energy_eV_per_atom": -1.885, "structure_is_by_analogy": true}, {"formula": "CaTe", "space_group": "Fm-3m", "share_of_atoms": 0.286, "formation_energy_eV_per_atom": -1.927, "structure_is_from": "the Materials Project"}], "energy_above_that_mixture_meV_per_atom": 19}, "notes_on_the_results": {"notes": ["Through its 8 Te, Ca shares faces with 8 La, edges with 4 Ca, and corners with 8 La. Through its 8 Te, La shares faces with 4 Ca and 4 La, edges with 4 La, and corners with 4 Ca and 4 La.", "Learned potentials relaxed some other structures of this formula and put them higher, and DFT didn't calculate them. The nearest is in space group P2/m, and is estimated to lie about 70 meV per atom higher.", "No moments survive from a start with parallel spins.", "The band gap is indirect, from a point near k = (0, 0, 0.22) to Γ. At their nearest, the two edges' k-points lie 0.14 Å⁻¹ apart. The least direct gap lies at Γ. Here k is in the reciprocal axes of the conventional cell."]}, "run_times": {"relaxation_and_ground_state": ["The learned potential PET-MAD, first guess at the structure, which DFT may not use (14 atoms): 11 s on 4 vCPUs (AMD EPYC).", "r²SCAN+rVV10 single point, 3 runs (14 atoms): from 9 s (16 k-points) to 28 s (3×3×3 k-mesh, spin-polarised) on 4 vCPUs (AMD EPYC), summing to 63 s.", "r²SCAN+rVV10 relaxation (14 atoms, 3×3×3 k-mesh, 5 steps): 26 s on 4 vCPUs (AMD EPYC).", "r²SCAN+rVV10 single point with band energies (14 atoms, 3×3×3 k-mesh, bands at 37 k-points): 26 s on 16 vCPUs (AMD EPYC).", "r²SCAN+rVV10 single point with band energies, 4 runs (14 atoms, 3×3×3 k-mesh): from 20 s to 52 s (both of those: bands at 10 k-points) on 4 vCPUs (AMD EPYC), summing to 1.9 min.", "r²SCAN+rVV10+SOC single point with band energies, 2 runs (14 atoms, 16 k-points): 26 s (bands at 10 k-points) and 31 s (with a search for the band edges over many further k-points) on 16 vCPUs (AMD EPYC).", "Together these used 36 vCPU-minutes."]}}